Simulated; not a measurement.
{"film": "amorphous Ta₃N₅", "guest": "Os", "method": "Plane-wave PAW DFT in our DFT code, at Γ, in fixed periodic cells with one added atom of the guest. Many starts were proposed by a learned potential, and r²SCAN found every structure here, with a cutoff of 330 eV, coarse grids and a held total spin. Energies are single points at those structures, with a free spin and the program's search for lower electronic states, in r²SCAN, r²SCAN+rVV10 and PBEsol at 570 eV, and in HSE06 and DD-PBE0 at 510 eV. (The cutoffs are smooth, and the program's warnings quote their upper ends, 10% higher.) Another method may prefer another site, spin or path than r²SCAN's. DD-PBE0 is PBE0 with 1/ε∞ of exact exchange, here 0.11. A full shell with a wide gap was tested for a magnetic state only in r²SCAN. There is no spin–orbit coupling, and no thermal or zero-point term. A cell's highest filled and lowest empty Kohn–Sham levels are given where they lie at the guest, shifted for its images, which can put them outside the gap.", "cells": "The film is modelled by 5 periodic cells, with no surface, which were chosen from 8 for a low energy and a wide gap. They were quenched from the melt, with springs to keep hot anions from pairing: 3 by the learned potential NEP89, under 1 GPa, at a median of about 40 K/ps and 2 by the learned potential PET-MAD-S 1.6 at a median of about 300 K/ps. The learned potential PET-MAD-S 1.6 then annealed each briefly and kept whichever of 230 or more local disturbances lowered it, and r²SCAN+rVV10 relaxed it to zero stress. This record uses 2 of them.", "check_against_measurements": "We found no measured energy of solution or charge level to check these against. Ten ions' bonds in silica, two silicate glasses and As₂Se₃ were a mean of 3.7% from those in X-ray absorption, and mostly too long, which missed our mark of 3%. The measured ions have compensating charges nearby, which these lack, and six are in a glass of another composition.", "known_errors": "Cells scatter by a median 0.14 eV, and in 10 trials another seed's first search moved the stablest energy by a mean of 0.15 eV (each about 6% of a typical one), and at worst by 0.65 eV. In cells four times as large, 9 energies at charge +1 moved by a mean of 0.02 eV (about 1%), 16 at +2 by 0.10 eV (2%), and 10 at higher charges by 0.25 eV (5%), and at worst by 0.53 eV. About a tenth of charged sites have a potential that is centred away from the guest, and can be further off. VASP's r²SCAN, at the same structures, differed from 21 energies of solution by a mean of 0.04 eV (1.5%). A search twice as hard found a site over 0.1 eV lower for 16 of 81 charges, and ended that much higher for 3. Real films have rarer and deeper sites, and other defects, than a few small cells do, and their density may differ.", "film_alone": {"atoms_in_a_cell": {"N": 70, "Ta": 42}, "density_g_per_cm3": 10.28, "r²SCAN_permittivity_at_Γ_as_a_median_of_three_cells": {"static": 42.15, "optical": 8.98}, "gap_at_Γ_eV": {"r²SCAN": 1.71, "r²SCAN+rVV10": 1.7, "PBEsol": 1.41, "HSE06": 2.33, "DD-PBE0": 2.14}}, "definitions": "An energy of solution is that of moving one atom from its own crystal (hcp Os, relaxed in each semilocal method on a dense mesh), or from the vacuum, to the lowest site found in a cell. Any electrons go to or from the middle of that method's gap. A real contact sets another Fermi level, and each eV higher adds the charge × 1 eV, so a negative energy needn't mean that the metal dissolves. A charge is the whole cell's, and needn't be the guest's oxidation state. Its images are corrected by Kumagai and Oba's scheme. Charges from −1 to +4 were tried. A learned potential relaxed over 100 starts in a cell, in its voids and its bonds, and at each charge r²SCAN relaxed the lowest few and some others. In cell 1 r²SCAN also started from low sites found there for Os. The guest replaces no atom, so a slow reaction with the film could end lower. A charge has values only if r²SCAN leaves no loose electron, hole or spin in the film in at least half of the cells, though the film's own bonds may take up or give a pair of electrons. A level under 0 or over the gap lies in a band. Two of the film's atoms count as bonded up to 0.33 Å over their covalent radii's sum, unless both are Si, Ge, B or P and they share two or more N, O or C neighbours. A bond is listed as broken or made only if their distance also changes by over 0.5 Å, and a metal's contacts with metals, Si or Ge aren't listed.", "references'_moments_μB": {"the_free_atom": 4.0}, "methods_agree_on": {"the_sign_from_its_crystal": true, "the_sign_from_the_free_atom": true}, "doubts": ["Some of these results are doubtful; see the notes after them."], "notes_on_the_results": {"doubts": ["At charge 0 in cell 2, in r²SCAN, r²SCAN+rVV10, PBEsol, HSE06 and DD-PBE0, an electron lies in the film, away from the guest.", "At charge 0 in cell 2, the program questions the state or energy in HSE06 and DD-PBE0 (gap_may_close).", "At charge 0 in cell 2, the program questions the state or energy in HSE06 and DD-PBE0 (unconfirmed_nonmagnetic_state).", "At charge 0 in cell 2, the film ends 1.93 eV lower in r²SCAN once the guest is taken out again, and that gain isn't counted.", "At charge +1 in cell 2, in r²SCAN, r²SCAN+rVV10, PBEsol, HSE06 and DD-PBE0, an electron lies in the film, away from the guest.", "At charge +1 in cell 2, the program questions the state or energy in HSE06 and DD-PBE0 (gap_may_close).", "At charge +1 in cell 2, the film ends 1.93 eV lower in r²SCAN once the guest is taken out again, and that gain isn't counted.", "At charge +2 in cell 2, the film ends 1.92 eV lower in r²SCAN once the guest is taken out again, and that gain isn't counted.", "At charge +3 in cell 2, the film ends 1.93 eV lower in r²SCAN once the guest is taken out again, and that gain isn't counted.", "At charge +4 in cell 2, the film ends 1.92 eV lower in r²SCAN once the guest is taken out again, and that gain isn't counted."]}, "run_times": ["the guest's starting places, by geometry alone, 2 runs: 6 to 17 s each on 4 vCPUs (AMD EPYC, AMD EPYC 9755).", "relaxations with a learned potential, and not DFT, 24 runs (113 atoms): 7 to 24 s each on one shared H100.", "relaxations at each charge, in r²SCAN at the searches' cutoff, in our DFT code (113 atoms): 333 s on one H200.", "relaxations at each charge, in r²SCAN at the searches' cutoff, in our DFT code, 6 runs (113 atoms): 293 to 2,352 s each on 4 vCPUs (AMD EPYC 9755).", "relaxations of the film with the guest taken out, in r²SCAN at the searches' cutoff, in our DFT code, 3 runs (112 atoms): 386 to 1,005 s each on 4 vCPUs (AMD EPYC 9755).", "single points in r²SCAN, with the search for lower states, in our DFT code, 2 runs (112 atoms): 149 to 889 s each on 8 vCPUs (AMD EPYC 9755).", "single points in r²SCAN, then r²SCAN+rVV10, then PBEsol, with the search for lower states, in our DFT code, 12 runs (112 to 113 atoms): 168 to 909 s each on 8 vCPUs (AMD EPYC, AMD EPYC 9755).", "single points in HSE06, then DD-PBE0, with the search for lower states, in our DFT code, 2 runs (112 atoms): 21 to 22 s each on one H200.", "single points in HSE06, then DD-PBE0, with the search for lower states, in our DFT code, 10 runs (113 atoms): 37 to 89 s each on one H100.", "relaxations at each charge, in r²SCAN at the searches' cutoff, in our DFT code (113 atoms): 298 s on one H100.", "the free atom in r²SCAN, in our DFT code (1 atoms): 30 s on 8 vCPUs (AMD EPYC).", "the free atom in r²SCAN+rVV10, in our DFT code (1 atoms): 38 s on 8 vCPUs (AMD EPYC).", "the free atom in PBEsol, in our DFT code (1 atoms): 22 s on 8 vCPUs (AMD EPYC).", "the free atom in HSE06, in our DFT code (1 atoms): 49 s on 8 vCPUs (AMD EPYC).", "the free atom in DD-PBE0, in our DFT code (1 atoms): 41 s on 8 vCPUs (AMD EPYC).", "the guest's own crystal, relaxed in r²SCAN, in our DFT code (2 atoms): 19 s on 8 vCPUs (AMD EPYC).", "the guest's own crystal, relaxed in r²SCAN+rVV10, in our DFT code (2 atoms): 22 s on 8 vCPUs (AMD EPYC).", "the guest's own crystal, relaxed in PBEsol, in our DFT code (2 atoms): 13 s on 8 vCPUs (AMD EPYC)."]}